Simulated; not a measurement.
{"series": "Reduction of Ru(III) with n × fluoride, at a net charge of +3 − n, to Ru(II), with no proton", "what_changes": "the number of ligands, n", "about": "These values are gathered from the members' own records, and the series may have further members that aren't given here. A pair of members is compared in the methods that have both. The methods disagree on it if two put it in opposite orders, each by more than any stated margin, and it's otherwise too close to tell if one is within that margin. Signs are counted likewise. A percentage is null where the mean size is within the margin. Agreement between methods doesn't show that they're right.", "quantities": [{"quantity": "standard potential against the hydrogen electrode, in V, with 12 outer waters", "methods_and_checks": ["Single points in def2-TZVPD and SMD water, with any CCSD(T) in a local approximation (DLPNO) and near its basis limit, on B3LYP-D4's structures and vibrations of the lowest forms that a learned potential proposed, at 25 °C. Any CCSD(T) has ωB97M-V's outer waters. All methods share their arrangements, which scatter by about 6 kJ/mol a solute, so small differences between members may be chance. Against 76 potentials that were measured, or follow from measured constants, ωB97M-V's values with 12 outer waters were 0.20 V off on average (34% of their mean size), with a mean error of +0.12. The other methods' average misses were: PBE0-D3(BJ) 0.19, r²SCAN-D4 0.31, CCSD(T) 0.08 (on 12). Between like-charged cases that differ only in the ion or the ligand, the 104 changes were off by 35% of their measured mean size, and 96% of the 83 of 0.2 V or more had the right sign. Within one oxidation state, the 46 changes were off by 14% of their measured mean size, and 100% of the 35 of 0.2 V or more had the right sign. The check of ωB97M-V, whose marks were 0.3 V, 50% and 85%, was passed."], "members": [{"member": "n = 1", "note": "[RuF(H₂O)₅]²⁺ + e⁻ ⇌ [RuF(H₂O)₅]⁺.", "ωB97M-V": 0.15, "PBE0-D3(BJ)": -0.01, "r²SCAN-D4": -0.33}, {"member": "n = 2", "note": "[RuF₂(H₂O)₄]⁺ + e⁻ ⇌ [RuF₂(H₂O)₄].", "ωB97M-V": -0.12, "PBE0-D3(BJ)": -0.25, "r²SCAN-D4": -0.62}, {"member": "n = 3", "note": "[RuF₃(H₂O)₃] + e⁻ ⇌ [RuF₃(H₂O)₃]⁻.", "ωB97M-V": -0.35, "PBE0-D3(BJ)": -0.49, "r²SCAN-D4": -0.84}, {"member": "n = 4", "note": "[RuF₄(H₂O)₂]⁻ + e⁻ ⇌ [RuF₄(H₂O)₂]²⁻.", "ωB97M-V": -0.56, "PBE0-D3(BJ)": -0.73, "r²SCAN-D4": -1.03}], "agreement": {"margin": 0.05, "all methods": {"on_each_member's_sign": {"agree": 3, "disagree": 1}, "on_each_pair's_order": {"agree": 6, "disagree": 0}}, "PBE0-D3(BJ) against ωB97M-V": {"on_each_member's_sign": {"agree": 3, "disagree": 0, "too_close_to_tell": 1}, "on_each_pair's_order": {"agree": 6, "disagree": 0}, "mean_difference": -0.15, "mean_absolute_difference_as_percent_of_the_mean_size": 50.8, "mean_absolute_difference_in_changes_between_members_as_percent_of_their_mean_size": 5.9}, "r²SCAN-D4 against ωB97M-V": {"on_each_member's_sign": {"agree": 3, "disagree": 1}, "on_each_pair's_order": {"agree": 6, "disagree": 0}, "mean_difference": -0.485, "mean_absolute_difference_as_percent_of_the_mean_size": 164.4, "mean_absolute_difference_in_changes_between_members_as_percent_of_their_mean_size": 4.2}}}, {"quantity": "standard potential against the hydrogen electrode, in V, with no outer waters", "methods_and_checks": ["Single points in def2-TZVPD and SMD water, with any CCSD(T) in a local approximation (DLPNO) and near its basis limit, on B3LYP-D4's structures and vibrations of the lowest forms that a learned potential proposed, at 25 °C. Each species' form was chosen by ωB97M-V, allowing for outer waters, and so needn't be its lowest without them, or in another method. Against 76 potentials that were measured, or follow from measured constants, ωB97M-V's values with no outer waters were 0.47 V off on average (83% of their mean size), with a mean error of +0.43. The other methods' average misses were: PBE0-D3(BJ) 0.36, r²SCAN-D4 0.27, LC-ωPBE-D3(BJ) 0.44, CCSD(T) 0.29 (on 12). Between like-charged cases that differ only in the ion or the ligand, the 104 changes were off by 29% of their measured mean size, and 99% of the 83 of 0.2 V or more had the right sign. Within one oxidation state, the 46 changes were off by 18% of their measured mean size, and 100% of the 35 of 0.2 V or more had the right sign. The check of ωB97M-V, whose marks were 0.3 V, 50% and 85%, was missed."], "members": [{"member": "n = 1", "note": "[RuF(H₂O)₅]²⁺ + e⁻ ⇌ [RuF(H₂O)₅]⁺.", "ωB97M-V": 0.51, "PBE0-D3(BJ)": 0.14, "r²SCAN-D4": -0.15, "LC-ωPBE-D3(BJ)": 0.17}, {"member": "n = 2", "note": "[RuF₂(H₂O)₄]⁺ + e⁻ ⇌ [RuF₂(H₂O)₄].", "ωB97M-V": -0.11, "PBE0-D3(BJ)": -0.49, "r²SCAN-D4": -0.76, "LC-ωPBE-D3(BJ)": -0.45}, {"member": "n = 3", "note": "[RuF₃(H₂O)₃] + e⁻ ⇌ [RuF₃(H₂O)₃]⁻.", "ωB97M-V": -0.6, "PBE0-D3(BJ)": -0.99, "r²SCAN-D4": -1.23, "LC-ωPBE-D3(BJ)": -0.95}, {"member": "n = 4", "note": "[RuF₄(H₂O)₂]⁻ + e⁻ ⇌ [RuF₄(H₂O)₂]²⁻.", "ωB97M-V": -1.14, "PBE0-D3(BJ)": -1.54, "r²SCAN-D4": -1.78, "LC-ωPBE-D3(BJ)": -1.5}], "agreement": {"margin": 0.05, "all methods": {"on_each_member's_sign": {"agree": 3, "disagree": 1}, "on_each_pair's_order": {"agree": 6, "disagree": 0}}, "PBE0-D3(BJ) against ωB97M-V": {"on_each_member's_sign": {"agree": 4, "disagree": 0}, "on_each_pair's_order": {"agree": 6, "disagree": 0}, "mean_difference": -0.385, "mean_absolute_difference_as_percent_of_the_mean_size": 65.3, "mean_absolute_difference_in_changes_between_members_as_percent_of_their_mean_size": 1.8}, "r²SCAN-D4 against ωB97M-V": {"on_each_member's_sign": {"agree": 3, "disagree": 1}, "on_each_pair's_order": {"agree": 6, "disagree": 0}, "mean_difference": -0.645, "mean_absolute_difference_as_percent_of_the_mean_size": 109.3, "mean_absolute_difference_in_changes_between_members_as_percent_of_their_mean_size": 1.8}, "LC-ωPBE-D3(BJ) against ωB97M-V": {"on_each_member's_sign": {"agree": 4, "disagree": 0}, "on_each_pair's_order": {"agree": 6, "disagree": 0}, "mean_difference": -0.348, "mean_absolute_difference_as_percent_of_the_mean_size": 58.9, "mean_absolute_difference_in_changes_between_members_as_percent_of_their_mean_size": 1.3}}}]}